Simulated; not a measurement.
{"formula": "Sc4Nb2N3S3", "space_group": "C2/c", "property": "band gap", "method": {"name": "HSE06, without phonons or spin–orbit coupling", "program": "dft", "known_error": "In our tests HSE06 closed several narrow gaps, of up to 0.3 eV, and an optical one of 0.75 eV. A zero can also be false where the real crystal has a lower symmetry."}, "notes": ["The calculation keeps the crystal's symmetry, so it could miss a gap that needs orbitals or charges to order, or atoms to pair."], "values": {"band_gap_eV": 0.0}, "structure": {"cell": {"a": 9.966, "b": 5.811, "c": 12, "beta": 105.77}, "sites": [["Sc", "8f", 0.1163, 0.0866, 0.1007], ["Sc", "8f", 0.2186, 0.0817, 0.3993], ["Nb", "8f", 0.0479, 0.4235, 0.9099], ["N", "4c", 0.25, 0.25, 0], ["N", "8f", 0.0879, 0.2357, 0.5002], ["S", "4e", 0, 0.903, 0.25], ["S", "8f", 0.1604, 0.4203, 0.2513]], "relaxed_in": "r²SCAN", "starting_structure": "a calculated one from the Open Quantum Materials Database"}, "ground_state": {"method": "r²SCAN", "program": "dft", "energy_above_hull_meV_per_atom": 121, "band_gap_eV": 0.0, "magnetic_order": "none"}, "run_times": {"this_property": ["HSE06 single point with band energies (24 atoms, 50 k-points, bands at 8 k-points): 55 s on 16 vCPUs (Intel Xeon).", "HSE06 single point (24 atoms, 50 k-points): 91 s on 16 vCPUs (Intel Xeon).", "Together these used 39 vCPU-minutes."]}}